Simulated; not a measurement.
{"formula": "ScMgPdIn", "space_group": "F-43m", "property": "optical response and colour of a metal", "method": {"name": "r²SCAN", "program": "dft", "known_error": "In our tests on 21 metals, its reflectance near 633 nm missed the measured one by 4 percentage points in the median, but by 19 to 28 in copper, TiN and AuAl₂, and in an earlier test by 38 in VN."}, "notes": ["The spectrum is that of independent particles, without local fields or spin–orbit coupling. The free electrons' damping isn't calculated, but taken as 0.1 eV. The transitions between bands are smeared by 0.1 eV, and their lifetimes, which would smooth peaks and dips, are left out.", "A reflectance is a flat surface's at normal incidence, and the colour is that of its mirror reflection in daylight. They and ε are means over polarisations. The film is free-standing and has that mean ε, and the sunlight is AM1.5G. The sphere is far smaller than the wavelength, and a value for a range is a mean over photon energy. The dip is the lowest clear local minimum from 390 to 750 nm, and its place is only rough.", "The lowest plasmon is taken as the first energy at which ε₁ rises through zero with an ε₂ under 2, or under 5 if that zero is sharp. The strongest peak of energy loss can lie far higher. Over 8 eV ε₁ often grazes zero, so the plasmon can be many eV wide, and another zero could have counted. Its energy hasn't been tested against measurement."], "values": {"unscreened_plasma_energy_of_free_electrons_eV": 5.44, "lowest_plasmon_eV": 12.33, "interband_onset_eV": null, "reflectance_percent": {"450 nm": 33, "550 nm": 37, "633 nm": 53, "650 nm": 55}, "permittivity_at_633_nm": {"ε1": -4.2, "ε2": 7.6}, "dip_in_reflectance": {"wavelength_nm": 490, "reflectance_percent": 26}, "interband_ε2": {"0.5 eV": 22, "0.75 eV": 52, "1 eV": 37, "1.25 eV": 18, "1.5 eV": 9.8, "2 eV": 7.0, "3 eV": 12, "5 eV": 9.2}, "plasmonic_quality_−ε1/ε2_at_633_nm": 0.56, "colour_CIELAB": {"L*": 68, "a*": 15, "b*": 8, "C*": 17}, "sunlight_absorbed_by_an_opaque_piece_percent": 40, "daylight_through_a_10_nm_film_percent": 53, "absorption_of_a_small_sphere_in_water_um2_per_um3": {"400 to 700 nm": 23, "700 to 1350 nm": 6.3}, "mean_interband_ε2_from_800_to_2500_nm": 29}, "structure": {"cell": {"a": 6.739}, "sites": [["Sc", "4a", 0, 0, 0], ["Mg", "4b", 0.5, 0.5, 0.5], ["Pd", "4c", 0.25, 0.25, 0.25], ["In", "4d", 0.75, 0.75, 0.75]], "relaxed_in": "r²SCAN", "starting_structure": "a calculated one from the Alexandria database"}, "ground_state": {"method": "r²SCAN", "program": "dft", "energy_above_hull_meV_per_atom": 77, "magnetic_order": "none"}, "notes_on_the_results": {"notes": ["The mean ε₁ first rises through zero at 2.30 eV, but with an ε₂ of 6.1 that is too damped to count as a plasmon. The lowest zero that is sharp, or has little loss, is the plasmon at 12.33 eV.", "Up to 8 eV, the mean ε₂ of the transitions between bands has local peaks of 52 at 0.8 eV, 15 at 3.5 eV and 14 at 4.6 eV. It is already over 1 at 0.3 eV, the lowest energy that is looked at, so no onset is given. A clear window, in which it stays under 1 just above the plasmon, is looked for only where the plasmon lies under 5 eV.", "Between 0.5 and 5 eV, a small sphere of it in water absorbs with its most prominent peak at 2.16 eV, where its cross-section for each volume is 32 μm² per μm³ and ε is −1.7 + 6.6i. By 5 eV that cross-section has risen further, to 58. The sphere's plasmon needs ε₁ near −3.5 and a small ε₂."]}, "run_times": {"this_property": ["r²SCAN single point with independent-particle optics (4 atoms, 9×9×9 k-mesh, 60 bands, k·p interpolation between the k-points): 24 s on 4 vCPUs (AMD EPYC)."]}}